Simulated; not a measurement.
{"material": "amorphous SiO₂/largely crystalline HfO₂ with an oxide layer of 75% B and 25% Hg", "family": "dipole layers between amorphous silica and largely crystalline hafnia", "design": {"dopant": "Hg", "codopant": "B", "share": 75}, "added_cations_1e14_per_cm2": {"B": 5.44, "Hg": 1.81}, "method": "Learned potentials made this structure. NEP89 quenched the two films, and PET-MAD relaxed them, and then, with every mass set to 25 u, melted the middle of the stack at 5000 K, held it at 3200 K for 4.5 ps, cooled it to 1400 K in 9 ps and then to 100 K, and relaxed it. r²SCAN at 500 eV (PAW, Γ point, dipole correction) then relaxed it for up to 12 steps, towards 0.12 eV/Å. Atoms tagged 0 stayed where the potentials put them, and those tagged 2 moved as one body. The undoped stacks' and crystalline oxides' values were calculated beforehand in the DFT code, with the same PAW files. A threshold shift is the vacuum step of a blank, which is the same stack with a layer of HfO₂, less this stack's.", "check_against_measurements": "This method missed its check: for six elements, differences between mean shifts were 0.32 V off, where 0.25 was allowed and predicting no change gives 0.44. That supports a large change's direction, and not its size. The other quantities are unchecked. No measured shift was compared for B. No measured shift was compared for Hg.", "limits": "There is no silicon channel, gate metal or fixed charge, and the layer was put at the interface by hand. The potentials have no explicit long-range electrostatics. PET-MAD's energies favour large dipoles more than r²SCAN's do, so it probably exaggerates differences between layers. The slab's free faces can set its gap. The melt's height is fixed by an assumed volume for each oxide, which the added thickness mostly repeats.", "note": "This is one small glass. Its step scatters from glass to glass by 0.6 to 1.2 V, depending on the layer, so only the mean of many is a prediction. A state's shares are as the DFT code divides it among the atoms, and another division would give other shares.", "zero_of_the_shifts": "The blank only adds HfO₂ to HfO₂, which should shift nothing, yet its vacuum step lies 0.26 ± 0.05 V from that of the stack with no layer, for an unknown cause. So the zero of these shifts is unsure by about that much, and those from the blank were mostly more negative than the measured ones.", "threshold_shift_of_all_cells_V": {"mean": -0.563, "standard_error": 0.1, "cells": 96, "mean_from_the_stack_with_no_layer": -0.303}, "r2SCAN": {"vacuum_step_hafnia_less_silica_eV": -1.049, "slab_gap_eV": 2.513, "highest_filled_state_shares": {"O": 0.96, "Si": 0.0, "Hf": 0.04, "Hg": 0.0, "B": 0.0}, "lowest_empty_state_shares": {"O": 0.83, "Si": 0.0, "Hf": 0.12, "Hg": 0.01, "B": 0.05}, "threshold_shift_V": -0.628, "largest_force_left_eV_per_angstrom": 4.103, "dopants": {"B": {"effective_coordination_number": 2.77, "oxygen_bond_angstrom": 1.37, "share_of_its_oxygens_on_Si": 0.06, "share_of_its_oxygens_on_Hf": 0.88}, "Hg": {"effective_coordination_number": 2.36, "oxygen_bond_angstrom": 2.467, "share_of_its_oxygens_on_Si": 0.71, "share_of_its_oxygens_on_Hf": 0.43}}, "Si_O_Si_bridges": 44, "oxygens_on_one_Si": 8, "O_O_bonds": 1}, "structure_from_the_learned_potentials": {"cell_angstrom": [10.5, 10.5, 29.0], "elements": "O O O O Si O O Si Si Si O O Si O O O O Si Si O O O O O Si Si O Si O O O O O Si Si Si O Si Si Si Si O O O O O O Si O O O O O O O O O O Si Si Si O O Si O O Si O O O Si O O O Hf O O Hf O O O Hf O O Hf O Hf Hf O O O O Hf Hf Hf O O O Hf Hf O O O O O O O Hf Hf Hf Hf O O Hf Hf O O O O Hf O O Hf Hf O Hf O Hf O O O Hf O O O O O O Hf O O O O O O Hg O O Hg B O B O O B O O B O O O B B", "tags": "0100101111100111011011101001101010000000011100100110101000010000011011102121121212222122211211122112222222111111122211111211211212121212222212111111111111111111111", "positions_angstrom": [[6.782, 2.084, 7.579], [9.207, 8.662, 10.688], [2.41, 1.189, 8.376], [6.141, 0.869, 5.339], [0.922, 6.67, 12.139], [6.708, 7.78, 6.608], [5.101, 7.715, 12.428], [10.337, 2.131, 11.0], [10.112, 5.19, 9.859], [6.35, 8.592, 11.877], [2.322, 2.983, 12.31], [4.824, 8.987, 5.46], [7.979, 6.825, 7.026], [4.895, 2.173, 12.047], [5.034, 5.856, 10.012], [0.693, 6.132, 10.623], [10.348, 5.186, 8.261], [2.314, 0.469, 9.819], [8.292, 7.548, 9.924], [9.706, 1.882, 7.982], [1.2, 1.308, 10.623], [7.691, 8.377, 12.782], [8.698, 5.976, 10.291], [5.014, 4.557, 7.776], [5.124, 0.85, 11.145], [10.426, 5.354, 6.646], [1.465, 5.712, 6.194], [3.924, 4.958, 14.398], [2.025, 9.404, 9.471], [2.702, 5.34, 8.472], [10.184, 3.653, 10.377], [10.083, 3.88, 6.089], [10.174, 2.357, 12.592], [9.359, 0.531, 8.816], [7.016, 2.098, 5.966], [4.957, 0.007, 6.067], [5.346, 5.989, 5.518], [6.513, 0.741, 8.436], [1.21, 9.049, 8.1], [5.143, 7.518, 6.127], [9.977, 2.309, 6.435], [6.784, 7.982, 10.413], [9.442, 10.249, 13.024], [0.72, 5.452, 13.154], [9.336, 6.486, 6.15], [7.905, 10.429, 8.455], [3.66, 0.385, 10.682], [2.366, 6.455, 7.344], [0.948, 1.643, 6.1], [5.882, 10.136, 11.904], [6.036, 1.219, 9.88], [7.331, 5.355, 7.215], [10.406, 7.802, 12.718], [8.602, 1.874, 5.626], [3.762, 3.663, 10.175], [1.222, 7.476, 7.89], [6.362, 3.542, 5.566], [3.753, 7.246, 6.99], [2.174, 0.802, 6.78], [3.642, 7.6, 13.102], [5.979, 4.816, 6.496], [10.334, 9.829, 8.375], [5.356, 10.391, 7.665], [4.13, 4.898, 9.092], [1.809, 9.721, 6.752], [2.429, 7.292, 12.097], [3.783, 3.356, 11.776], [3.577, 0.885, 5.96], [9.247, 1.114, 10.331], [4.216, 4.558, 12.812], [9.225, 8.841, 12.332], [8.545, 7.534, 8.345], [7.693, 5.533, 21.834], [5.892, 4.066, 19.235], [2.441, 6.652, 22.131], [9.292, 3.89, 19.045], [8.025, 1.442, 17.982], [9.443, 1.4, 22.132], [6.174, 6.578, 20.042], [7.691, 8.059, 21.642], [2.631, 4.092, 14.938], [4.191, 4.068, 23.231], [4.183, 2.812, 21.648], [5.941, 8.024, 23.594], [2.441, 1.403, 22.132], [7.144, 6.965, 18.064], [5.943, 6.65, 22.126], [4.19, 9.317, 23.229], [2.444, 5.218, 23.661], [1.256, 10.049, 14.647], [9.868, 1.289, 19.97], [0.688, 8.058, 21.645], [5.273, 4.76, 17.375], [2.072, 2.795, 16.619], [4.257, 2.648, 19.491], [5.944, 5.216, 23.654], [0.689, 2.809, 21.65], [1.4, 3.966, 18.012], [9.806, 0.144, 18.328], [5.942, 1.401, 22.131], [9.442, 2.773, 23.602], [2.439, 8.025, 23.6], [5.941, 10.465, 23.657], [2.442, 10.467, 23.658], [4.191, 0.286, 21.839], [7.691, 2.809, 21.647], [5.849, 1.428, 20.06], [9.893, 0.703, 14.739], [6.552, 0.153, 18.664], [0.624, 2.884, 19.513], [7.975, 8.402, 16.673], [4.687, 0.772, 18.002], [5.84, 8.786, 19.076], [0.691, 9.314, 23.229], [7.692, 9.313, 23.228], [9.442, 10.463, 23.659], [8.277, 9.351, 18.488], [9.307, 6.503, 19.978], [7.397, 4.478, 17.314], [8.835, 3.08, 17.048], [3.578, 6.557, 14.312], [7.692, 0.284, 21.84], [7.702, 5.17, 19.332], [0.979, 3.555, 13.597], [9.441, 8.022, 23.597], [0.428, 7.27, 19.116], [2.222, 6.57, 19.74], [7.693, 4.067, 23.227], [4.333, 9.692, 16.198], [9.441, 5.216, 23.656], [2.401, 1.81, 19.872], [0.692, 4.065, 23.234], [3.163, 4.404, 19.776], [5.94, 2.776, 23.599], [0.868, 2.174, 15.016], [0.692, 0.282, 21.839], [0.694, 5.531, 21.84], [2.44, 2.776, 23.604], [9.444, 6.65, 22.127], [4.183, 8.061, 21.645], [9.419, 9.862, 16.16], [4.191, 5.535, 21.84], [6.641, 10.064, 16.617], [8.659, 2.085, 15.314], [8.713, 6.709, 15.535], [6.355, 5.376, 11.636], [0.2, 1.866, 17.534], [4.006, 3.251, 17.426], [7.652, 5.705, 13.887], [5.632, 9.259, 16.112], [3.929, 5.996, 18.135], [6.337, 7.55, 19.098], [6.155, 8.1, 15.639], [0.543, 9.154, 18.752], [9.66, 5.95, 16.268], [10.197, 6.682, 17.314], [9.901, 4.648, 15.956], [3.944, 0.319, 16.953], [5.198, 4.784, 15.332], [3.374, 9.127, 13.693], [2.816, 0.951, 16.585], [2.338, 9.622, 14.268], [3.129, 5.619, 19.198]]}, "structure_after_r2SCAN": {"cell_angstrom": [10.5, 10.5, 29.0], "elements": "O O O O Si O O Si Si Si O O Si O O O O Si Si O O O O O Si Si O Si O O O O O Si Si Si O Si Si Si Si O O O O O O Si O O O O O O O O O O Si Si Si O O Si O O Si O O O Si O O O Hf O O Hf O O O Hf O O Hf O Hf Hf O O O O Hf Hf Hf O O O Hf Hf O O O O O O O Hf Hf Hf Hf O O Hf Hf O O O O Hf O O Hf Hf O Hf O Hf O O O Hf O O O O O O Hf O O O O O O Hg O O Hg B O B O O B O O B O O O B B", "tags": "0100101111100111011011101001101010000000011100100110101000010000011011102121121212222122211211122112222222111111122211111211211212121212222212111111111111111111111", "positions_angstrom": [[6.782, 2.084, 7.579], [9.423, 8.52, 10.601], [2.41, 1.189, 8.376], [6.141, 0.869, 5.339], [1.183, 6.5, 12.181], [6.708, 7.78, 6.608], [5.354, 7.557, 12.476], [10.447, 2.085, 11.004], [10.287, 5.118, 9.868], [6.527, 8.525, 11.901], [2.336, 2.999, 12.3], [4.824, 8.987, 5.46], [7.979, 6.825, 7.026], [4.862, 2.052, 12.051], [4.983, 5.932, 9.981], [0.931, 5.972, 10.661], [10.348, 5.186, 8.261], [2.367, 0.417, 9.804], [8.441, 7.435, 9.918], [9.706, 1.882, 7.982], [1.297, 1.234, 10.669], [7.915, 8.455, 12.783], [8.88, 5.9, 10.306], [5.014, 4.557, 7.776], [5.167, 0.759, 11.134], [10.426, 5.354, 6.646], [1.465, 5.712, 6.194], [4.185, 4.732, 14.301], [2.051, 9.365, 9.451], [2.702, 5.34, 8.472], [10.331, 3.575, 10.326], [10.083, 3.88, 6.089], [10.253, 2.35, 12.592], [9.359, 0.531, 8.816], [7.016, 2.098, 5.966], [4.957, 0.007, 6.067], [5.346, 5.989, 5.518], [6.513, 0.741, 8.436], [1.21, 9.049, 8.1], [5.143, 7.518, 6.127], [9.977, 2.309, 6.435], [6.96, 7.851, 10.474], [10.045, 10.044, 12.725], [1.166, 5.296, 13.222], [9.336, 6.486, 6.15], [7.905, 10.429, 8.455], [3.742, 0.264, 10.607], [2.366, 6.455, 7.344], [0.948, 1.643, 6.1], [5.947, 10.032, 11.87], [6.085, 1.201, 9.899], [7.331, 5.355, 7.215], [10.465, 7.458, 12.696], [8.602, 1.874, 5.626], [3.855, 3.636, 10.146], [1.222, 7.476, 7.89], [6.362, 3.542, 5.566], [3.753, 7.246, 6.99], [2.174, 0.802, 6.78], [3.902, 7.482, 13.207], [5.979, 4.816, 6.496], [10.334, 9.829, 8.375], [5.356, 10.391, 7.665], [4.13, 4.898, 9.092], [1.809, 9.721, 6.752], [2.625, 7.285, 12.248], [3.776, 3.268, 11.742], [3.577, 0.885, 5.96], [9.321, 1.091, 10.342], [4.35, 4.481, 12.694], [9.478, 8.634, 12.215], [8.545, 7.534, 8.345], [8.239, 4.606, 21.406], [6.323, 3.2, 18.901], [2.987, 5.725, 21.702], [9.984, 3.151, 18.717], [8.588, 0.716, 17.625], [9.989, 0.473, 21.704], [6.684, 5.703, 19.609], [8.237, 7.132, 21.214], [3.017, 3.746, 14.954], [4.737, 3.141, 22.802], [4.729, 1.885, 21.219], [6.488, 7.098, 23.165], [2.987, 0.476, 21.704], [7.903, 6.236, 17.813], [6.489, 5.724, 21.697], [4.737, 8.39, 22.8], [2.99, 4.291, 23.232], [1.614, 9.26, 14.895], [10.446, 0.46, 19.518], [1.234, 7.131, 21.216], [5.891, 3.958, 17.002], [2.806, 1.992, 16.156], [4.918, 1.681, 19.034], [6.491, 4.29, 23.226], [1.236, 1.882, 21.221], [2.36, 3.261, 17.92], [10.429, -0.628, 17.839], [6.489, 0.474, 21.702], [9.988, 1.846, 23.174], [2.985, 7.098, 23.172], [6.488, 9.538, 23.229], [2.989, 9.54, 23.23], [4.737, -0.641, 21.41], [8.237, 1.882, 21.218], [6.431, 0.547, 19.645], [10.534, 0.174, 14.49], [7.164, -0.699, 18.289], [1.185, 1.998, 19.237], [8.615, 7.63, 16.342], [5.205, -0.03, 17.64], [6.476, 7.974, 18.753], [1.238, 8.387, 22.801], [8.238, 8.386, 22.799], [9.989, 9.536, 23.231], [8.937, 8.617, 18.193], [9.886, 5.692, 19.579], [7.974, 3.743, 17.053], [9.378, 2.348, 16.861], [3.905, 6.354, 14.376], [8.238, -0.643, 21.412], [8.319, 4.426, 19.07], [0.985, 3.408, 13.79], [9.987, 7.095, 23.168], [1.022, 6.614, 18.881], [2.828, 5.835, 19.328], [8.24, 3.14, 22.799], [4.908, 8.607, 16.155], [9.987, 4.289, 23.228], [2.977, 0.977, 19.404], [1.238, 3.138, 22.805], [3.325, 3.538, 19.027], [6.487, 1.849, 23.17], [1.641, 1.519, 14.583], [1.238, -0.645, 21.411], [1.24, 4.604, 21.412], [2.987, 1.849, 23.176], [9.99, 5.723, 21.699], [4.729, 7.134, 21.216], [9.832, 9.269, 15.854], [4.737, 4.608, 21.411], [7.176, 9.222, 16.293], [9.334, 1.594, 15.034], [9.424, 6.016, 15.306], [6.417, 5.249, 11.395], [0.93, 1.28, 17.135], [4.664, 2.404, 16.987], [7.976, 5.356, 13.519], [6.21, 8.274, 15.931], [4.552, 5.237, 17.75], [6.987, 6.743, 18.764], [6.779, 7.14, 15.472], [1.169, 8.453, 18.346], [10.439, 5.289, 15.938], [11.016, 5.887, 17.042], [10.754, 3.986, 15.514], [4.608, -0.565, 16.537], [5.558, 4.363, 15.062], [3.851, 9.038, 13.84], [3.677, 0.135, 15.712], [2.892, 9.41, 14.691], [3.633, 4.963, 18.663]]}, "run_times": ["melt and quench of 2 cells with the learned potential PET-MAD, 64 runs (163 atoms): 2,008 to 6,392 s each on 4 vCPUs (AMD EPYC, Intel Xeon).", "r²SCAN relaxation, 120 runs (163 atoms): 135 to 1,587 s each on 16 vCPUs (AMD EPYC, Intel Xeon).", "HSE06 single point, 3 runs (163 atoms): 745 to 1,022 s each on 16 vCPUs (Intel Xeon)."]}